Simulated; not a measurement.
{"material": "amorphous Si₃₅Se₆₅", "family": "selector and phase-change alloys", "design": {"base": "Se", "second": "Si", "second_percent": 35, "third": null, "third_percent": 0, "fourth": null, "fourth_percent": 0}, "nominal_atomic_percent": {"Se": 65.0, "Si": 35.0}, "method": "One cell of this glass, which learned potentials quenched from the melt and DFT then relaxed. One cell's values scatter about the glass's. The melts were cooled under a load, which was chosen to bring six trial glasses near their measured densities. So fast a quench leaves more disorder than a real glass has, and the composition may really crystallise or unmix. VASP then calculated the cells in r²SCAN+rVV10 at one k-point, without spin. A cell counts as relaxed if no force is over 0.15 eV/Å. A learned potential proposes how the ions follow a strain or a field, and directions in which it slides are pinned. That can leave one cell's modulus a fifth too high. The moduli are Voigt's averages, an upper bound. Neighbours are counted within 0.4 Å of the sum of their covalent radii but not across four-membered rings, and their means are over the atoms. The mean bond length averages each kind of bond's median. The formation energy is from the elements' crystals and molecules, whose runs had their own cutoff and k-meshes, with no correction. The electrons' responses are plain r²SCAN's. The spectrum is of independent electrons on a finer mesh, with the empty bands raised by HSE06's shift. Tauc's line is fitted where α is 100,000 to 400,000 per cm. The index is at 1550 nm, from that spectrum alone. The index leaves out the defects' absorption, below the Tauc gap or under 0.25 eV in r²SCAN. A nearly gapless cell's index can be a fifth from the others'.", "check_against_measurements": {"summary": "Against measurements on chalcogenide films and glasses, this method's mean error, and its root-mean-square error in a change, were: density 3% low and 4% (32 cases, and 1 with no value); Young's modulus 14% low and 20% (32 cases); index 7% high and 11% (18 cases); dielectric constant κ 4% high and 24% (8 cases, and 2 with no value); Tauc gap 22% low and 29% (27 cases). Over amorphous materials of all sorts, they were 1% high and 2% for 50 bond lengths, and 1% high and 13% for 53 coordination numbers. Between like materials the Tauc gap did no better than predicting no change. There were too few cases to judge dielectric constant κ. No formation energy or thermal conductivity was compared.", "properties": {"density": {"bar": "met", "least_change_taken_as_resolved": "10%"}, "Young's modulus": {"bar": "missed, with an error in a change of 20%, against a bar of 13% and 44% for predicting no change", "least_change_taken_as_resolved": "22%"}, "refractive index": {"bar": "missed, with an error in a change of 11%, against a bar of 3.5% and 22% for predicting no change", "least_change_taken_as_resolved": "13%"}, "mean bond length": {"bar": "missed, with an error in a change of 2.7% among films, against a bar of 2% and 22% for predicting no change", "least_change_taken_as_resolved": "4%"}, "mean coordination number": {"bar": "missed, with an error in a change of 13% (15% among films), against a bar of 10% and 69% for predicting no change", "least_change_taken_as_resolved": "17%"}}, "failed": {"Tauc gap, between like materials": "an error in a change of 29%, against a bar of 9% and 24% for predicting no change"}}, "atoms_in_the_cell": {"Se": 65, "Si": 35}, "density_g_per_cm3": 3.303, "youngs_modulus_gpa": 11.696, "mean_coordination": 2.7, "mean_bond_length_angstrom": 2.295, "formation_energy_ev_per_atom": -0.375, "static_dielectric_constant": 6.087, "refractive_index": 2.15, "tauc_gap_ev": 2.624, "bulk_modulus_gpa": 10.0, "shear_modulus_gpa": 4.481, "electronic_dielectric_constant": 4.633, "hse06_gap_between_levels_at_gamma_ev": 1.668, "failures": [], "structure_from_the_learned_potential": {"cubic_cell_side_angstrom": 14.489, "positions_angstrom": {"Se": [[6.844, 12.533, 1.19], [0.776, 5.299, 1.949], [8.645, 11.014, 4.049], [14.177, 11.952, 6.459], [3.479, 13.625, 2.786], [7.751, 1.93, 7.359], [2.782, 0.489, 10.869], [0.893, 6.714, 12.844], [12.306, 8.082, 9.605], [5.589, 1.535, 1.296], [4.028, 13.272, 13.575], [6.351, 10.318, 13.078], [13.883, 8.606, 1.173], [2.769, 7.131, 8.591], [9.056, 3.734, 12.293], [5.913, 2.165, 11.195], [1.356, 10.517, 9.487], [11.137, 2.068, 0.81], [7.622, 1.373, 0.1], [10.103, 9.265, 6.751], [3.0, 13.454, 7.491], [10.393, 13.817, 6.153], [3.462, 7.515, 1.199], [11.859, 11.943, 9.229], [12.641, 11.466, 2.701], [9.423, 10.265, 0.273], [9.19, 10.026, 10.845], [4.486, 7.029, 11.97], [10.1, 13.823, 2.624], [3.18, 2.927, 3.236], [8.999, 6.446, 9.161], [3.559, 2.219, 6.829], [0.703, 12.141, 0.104], [13.679, 8.671, 4.99], [11.744, 6.158, 6.595], [1.65, 10.456, 3.404], [0.579, 4.272, 5.75], [2.555, 3.88, 10.107], [10.75, 0.823, 9.461], [5.095, 10.031, 9.74], [3.248, 10.2, 6.557], [8.184, 5.224, 5.536], [0.559, 0.39, 5.019], [5.789, 4.91, 8.548], [12.305, 10.213, 12.517], [8.605, 7.293, 12.564], [9.244, 5.338, 1.346], [8.518, 2.476, 3.673], [5.106, 10.33, 3.544], [7.133, 7.964, 1.572], [4.007, 5.685, 5.256], [9.968, 13.223, 12.466], [3.174, 3.154, 13.639], [12.335, 5.392, 13.98], [10.676, 8.148, 3.275], [14.105, 2.248, 11.814], [0.051, 1.392, 8.372], [6.239, 7.932, 6.81], [6.143, 4.843, 13.92], [6.717, 13.842, 4.706], [11.915, 4.797, 3.334], [11.202, 2.843, 6.43], [0.464, 1.564, 0.864], [8.136, 13.049, 9.075], [2.701, 9.869, 12.821]], "Si": [[7.449, 6.098, 7.515], [3.669, 2.476, 11.53], [3.126, 9.395, 8.646], [10.702, 7.519, 8.076], [2.914, 11.547, 0.059], [1.573, 11.61, 7.411], [11.535, 8.074, 5.403], [1.233, 2.006, 10.191], [9.011, 3.092, 5.823], [0.077, 10.72, 1.756], [10.475, 1.545, 2.948], [1.015, 3.073, 2.483], [8.39, 5.376, 13.744], [11.454, 10.034, 10.409], [12.034, 2.707, 4.298], [0.869, 2.969, 13.588], [9.181, 0.215, 7.906], [7.059, 2.903, 13.024], [4.794, 9.266, 11.82], [3.438, 11.367, 2.398], [4.998, 13.849, 1.109], [4.576, 6.441, 7.351], [11.269, 4.297, 1.201], [14.373, 2.509, 4.451], [12.669, 9.189, 3.015], [2.772, 3.762, 5.352], [0.107, 5.072, 14.298], [7.786, 8.805, 14.071], [2.906, 7.534, 13.544], [5.484, 6.266, 1.741], [10.167, 10.949, 12.707], [6.689, 11.96, 3.392], [1.763, 0.77, 6.939], [8.924, 13.246, 4.528], [10.172, 13.203, 10.168]]}}, "structure_relaxed_by_dft": {"cubic_cell_side_angstrom": 14.541, "positions_angstrom": {"Se": [[6.877, 12.62, 1.197], [0.612, 5.342, 2.055], [8.685, 11.05, 4.03], [14.244, 11.957, 6.518], [3.527, 13.66, 2.82], [7.796, 1.9, 7.422], [2.655, 0.559, 11.069], [0.816, 6.8, 12.965], [12.316, 8.08, 9.635], [5.545, 1.581, 1.288], [4.073, 13.312, 13.627], [6.417, 10.297, 13.086], [13.923, 8.675, 1.135], [2.753, 7.191, 8.486], [9.091, 3.71, 12.357], [5.901, 2.001, 11.466], [1.408, 10.533, 9.542], [11.177, 2.073, 0.858], [7.686, 1.512, 0.302], [10.153, 9.307, 6.736], [2.943, 13.576, 7.672], [10.448, 13.87, 6.148], [3.536, 7.089, 1.149], [11.927, 11.93, 9.244], [12.706, 11.526, 2.674], [9.44, 10.318, 0.266], [9.224, 10.065, 10.881], [4.362, 7.054, 11.89], [10.139, 13.869, 2.63], [3.122, 2.957, 3.176], [9.012, 6.536, 9.165], [3.547, 2.214, 6.775], [0.764, 12.201, 0.123], [13.719, 8.698, 4.945], [11.781, 6.204, 6.583], [1.682, 10.455, 3.4], [0.57, 4.294, 5.711], [2.727, 3.914, 10.109], [10.828, 0.77, 9.473], [5.132, 10.03, 9.78], [3.349, 10.363, 6.613], [8.184, 5.186, 5.581], [0.473, 0.381, 5.113], [5.811, 4.935, 8.6], [12.344, 10.198, 12.558], [8.774, 7.329, 12.585], [9.226, 5.31, 1.358], [8.546, 2.431, 3.725], [5.153, 10.347, 3.513], [7.145, 7.898, 1.476], [4.078, 5.623, 5.244], [10.028, 13.252, 12.483], [3.151, 3.369, 13.691], [12.316, 5.465, 14.102], [10.707, 8.196, 3.247], [14.155, 2.605, 11.801], [0.062, 1.558, 8.428], [6.246, 7.927, 6.799], [6.191, 4.996, 13.78], [6.759, 13.849, 4.761], [11.856, 4.811, 3.394], [11.229, 2.85, 6.475], [0.458, 1.629, 0.806], [8.206, 13.052, 9.085], [2.756, 9.855, 12.947]], "Si": [[7.463, 6.113, 7.542], [3.67, 2.508, 11.651], [3.169, 9.452, 8.646], [10.737, 7.561, 8.063], [2.973, 11.584, 0.076], [1.576, 11.688, 7.479], [11.583, 8.114, 5.374], [1.254, 2.154, 10.246], [9.032, 3.072, 5.872], [0.101, 10.771, 1.757], [10.526, 1.531, 3.004], [0.931, 3.099, 2.493], [8.496, 5.424, 13.758], [11.493, 10.04, 10.443], [12.058, 2.716, 4.347], [0.847, 3.125, 13.659], [9.24, 0.181, 7.926], [7.102, 2.913, 13.176], [4.812, 9.27, 11.86], [3.462, 11.396, 2.412], [5.02, 13.909, 1.12], [4.585, 6.431, 7.344], [11.271, 4.305, 1.244], [14.391, 2.491, 4.479], [12.704, 9.238, 2.981], [2.765, 3.761, 5.311], [0.043, 5.163, 14.428], [7.859, 8.803, 14.086], [2.908, 7.472, 13.604], [5.668, 6.015, 1.551], [10.21, 10.975, 12.75], [6.719, 11.998, 3.397], [1.727, 0.807, 6.998], [8.976, 13.279, 4.536], [10.246, 13.201, 10.182]]}}, "run_times": ["melt and quench on a learned NEP in LAMMPS, and an anneal on PET-MAD-S 1.6, 6 runs (100 atoms): 746 to 1,055 s each on 4 vCPUs (AMD EPYC, Intel Xeon).", "r²SCAN+rVV10 relaxation in VASP, 6 runs (100 atoms): 335 to 8,441 s each on 16 vCPUs (AMD EPYC, Intel Xeon).", "r²SCAN response to a field in VASP, 4 runs (100 atoms): 1,998 to 2,507 s each on 16 vCPUs (AMD EPYC).", "r²SCAN+rVV10 force constants in VASP, 4 runs (100 atoms): 446 to 865 s each on 16 vCPUs (AMD EPYC, Intel Xeon).", "r²SCAN+rVV10 elastic constants in VASP, 5 runs (100 atoms): 780 to 1,644 s each on 16 vCPUs (AMD EPYC, Intel Xeon).", "HSE06 levels in VASP, 4 runs (100 atoms): 145 to 185 s each on 16 vCPUs (AMD EPYC, Intel Xeon).", "r²SCAN optical spectrum in VASP, 4 runs (100 atoms): 551 to 667 s each on 16 vCPUs (AMD EPYC).", "r²SCAN+rVV10 elastic constants in VASP, with no result: 1,610 s on 16 vCPUs (AMD EPYC)."]}